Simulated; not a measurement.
{"formula": "HfSnSi2O7", "space_group": "C2", "property": "point defect", "of": {"defect": "In on Sn's site"}, "method": {"name": "DD-RSH-CAM supercell at one k-point, with the atoms held where r²SCAN left them after a search in PBEsol, and corrected for its size", "program": "VASP 6.6.1, with our DFT code for the band gap and the permittivities, and pydefect 0.10.1 for the correction", "known_error": "Seventeen donors' levels were 0.19 eV from measured ones on average, but the six deeper than 0.1 eV were 0.4 off and the worst 1.7."}, "notes": ["Charges from +1 to −1 were calculated, in a supercell of 88 atoms whose images lie 10.6 Å apart. There, at one mean-value k-point, away from Γ, VASP relaxed nine defect structures with PBEsol, and then, with r²SCAN, the best at each charge that the defect held. A relaxation stops, often at its first step in the second functional, once it is predicted to gain under 4 meV more in the first or 8 meV in the second, and that gain is counted. One that runs out of steps may have up to 50 meV left. The size correction (after Kumagai and Oba) uses a static permittivity of 11 to 68 by axis.", "Only the nearest neighbours are listed, so longer bonds may be left out.", "The remaining notes are on the crystal's structure and ground state.", "The gap in r²SCAN is typically 20 to 30% too narrow, by our tests."], "structure": {"cell": {"a": 7.013, "b": 8.667, "c": 4.661, "beta": 100.49}, "sites": [["Hf", "2a", 0, 0, 0], ["Sn", "2a", 0, 0.3931, 0], ["Si", "4c", 0.2111, 0.6812, 0.428], ["O", "2b", 0, 0.6268, 0.5], ["O", "4c", 0.1373, 0.1926, 0.2632], ["O", "4c", 0.1808, 0.8404, 0.2381], ["O", "4c", 0.2081, 0.0447, 0.7575]], "relaxed_in": "r²SCAN", "starting_structure": "a calculated one from the Open Quantum Materials Database"}, "values": {"host_band_gap_eV": 5.19, "stable_charges": [1, -1], "transition_levels": [{"charges": "+1/-1", "above_valence_band_eV": 2.91, "below_conduction_band_eV": 2.27}]}, "ground_state": {"method": "r²SCAN", "program": "our DFT code", "energy_above_hull_meV_per_atom": 97, "magnetic_order": "none"}, "notes_on_the_results": {"notes": ["VASP then ran DD-RSH-CAM on three of the defect's structures and on the perfect cell, with the atoms held. Those are the states that were stable in r²SCAN or might become so, and the hybrid hasn't tested any other charge. The valence-band top is the perfect cell's highest level, moved by r²SCAN's step from its k-point to the true top, and the gap of 5.2 eV is DD-RSH-CAM's by our DFT code. These values leave out spin–orbit coupling, which narrows the ground state's gap by 0.04 eV. DD-RSH-CAM's share of exact exchange falls from 100% at short range to 26% at long range, which is the inverse of the crystal's electronic permittivity, and is half way between at 0.3 Å. Where a band edge is made of d levels whose shell isn't full, DD-RSH-CAM's gap can be far too wide: by 1 to 3 eV in the monoxides from MnO to NiO (Liu et al., 2020, J. Phys.: Condens. Matter 32, 015502). In our tests it is 0.7 eV too wide in TiO₂, whose shell is empty, and in LiCoO₂, whose cobalt has no moment, it is 6.5 eV where HSE06 gives 4.2.", "As the Fermi level rises through the gap, the defect's charge goes from +1 to −1. (+1/−1) lies 2.91 eV above the valence-band top and 2.27 eV below the conduction-band bottom. It takes more than one electron at once (negative U), and there the charge 0 lies 0.14 eV higher.", "Counting from the valence-band top, the study from r²SCAN's energies, in HSE06's gap of 4.2 eV, has (+1/−1) at 2.30 eV. That puts (+1/−1) 1.86 eV below HSE06's conduction-band bottom.", "At a charge of −1, it has 6 O at 2.43 to 2.91 Å, where Sn had 6 O at 2.24 to 2.71 Å. At a charge of +1, it has 5 O at 2.13 to 2.27 Å, where Sn had 6 O at 2.24 to 2.71 Å (of which 1 O is now 3.06 Å away), and lies 0.3 Å off the site."]}, "run_times": {"this_property": ["Our DFT code, r²SCAN DFPT permittivity and Born charges with their ground state (11 atoms, 75 k-points, further k-points of its own for the field's response): 12 s on 16 vCPUs (Intel Xeon).", "Our DFT code, RPA@r²SCAN dielectric matrix at one q-point with its ground state (11 atoms, 3 k-points, 1,250 empty bands, 150 eV screening cutoff): 16 s on 16 vCPUs (Intel Xeon).", "Our DFT code, DD-RSH-CAM single point (11 atoms, 36 k-points): 35 s on 16 vCPUs (Intel Xeon).", "Our DFT code, r²SCAN single point (11 atoms, 75 k-points): 14 s on 4 vCPUs (Intel Xeon).", "Our DFT code, HSE06 single point (11 atoms, 36 k-points): 23 s on 16 vCPUs (AMD EPYC).", "Our DFT code, r²SCAN single point with band energies (11 atoms, 196 k-points, bands at 4 k-points): 20 s on 4 vCPUs (Intel Xeon).", "Our DFT code, r²SCAN DFPT Γ-point phonons, permittivity and Born charges with their ground state (11 atoms, 75 k-points, further k-points of its own for the field's response): 23 s on 16 vCPUs (AMD EPYC).", "pydefect, finite-size charge corrections, 10 runs: 2 to 3 s each on 4 vCPUs (AMD EPYC), summing to 24 s.", "Its runs, timed or not, include those on the perfect crystal, and the semilocal search for the defect's structures."]}}